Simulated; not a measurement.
{"material": "amorphous Ta₅₈Pb₃₁Ge₁₁ oxide", "family": "optical oxide films and glasses", "design": {"base": "Ta", "second": "Ge", "second_percent": 11, "third": "Pb", "third_percent": 31, "fourth": null, "fourth_percent": 0}, "nominal_atomic_percent": {"Ge": 3.69, "O": 66.44, "Pb": 10.4, "Ta": 19.46}, "method": "One cell of this glass, which learned potentials quenched from the melt and DFT then relaxed. One cell's values scatter about the glass's. Springs kept the hot anions from pairing. So fast a quench leaves more disorder than a real glass has, and the composition may really crystallise or unmix. VASP then calculated the cells in r²SCAN+rVV10 at one k-point, without spin. A cell counts as relaxed if no force is over 0.15 eV/Å. A learned potential proposes how the ions follow a strain or a field, and directions in which it slides are pinned. That can leave one cell's modulus a fifth too high. The moduli are Voigt's averages, an upper bound. Neighbours are counted within 1.32 times the cation's usual distance to its three nearest anions, and their means are over the cations. The mean bond length averages each kind of bond's median. The formation energy is from the elements' crystals and molecules, whose runs had their own cutoff and k-meshes, with no correction. The electrons' responses are plain r²SCAN's. The spectrum is of independent electrons on a finer mesh, with the empty bands raised by HSE06's shift. Tauc's line is fitted where α is 30,000 to 200,000 per cm, and no gap is given where it ends well below the cells' lowest transitions. The index is at 633 nm, from ε∞ in a finite field, with that spectrum's dispersion.", "check_against_measurements": {"summary": "Against measurements on dense films and bulk glasses of oxides and oxynitrides, this method's mean error, and its root-mean-square error in a change, were: density 1% low and 5% (45 cases); Young's modulus 18% low and 21% (29 cases); index 1% high and 3% (34 cases); dielectric constant κ 3% low and 37% (76 cases); Tauc gap 13% low and 23% (31 cases, and 1 with no value). Over amorphous materials of all sorts, they were 1% high and 2% for 50 bond lengths, and 1% high and 13% for 53 coordination numbers. No formation energy or thermal conductivity was compared.", "properties": {"density": {"bar": "met", "least_change_taken_as_resolved": "12%"}, "Young's modulus": {"bar": "missed, with an error in a change of 21% (23% among films), against a bar of 11% and 64% for predicting no change", "least_change_taken_as_resolved": "26%"}, "refractive index": {"bar": "missed, with an error in a change of 4.1% among films, against a bar of 3.5% and 19% for predicting no change", "least_change_taken_as_resolved": "7%"}, "dielectric constant κ": {"bar": "missed, with an error in a change of 37% (45% among films), against a bar of 15% and 90% for predicting no change", "least_change_taken_as_resolved": "57%"}, "Tauc gap": {"bar": "missed, with an error in a change of 23%, against a bar of 9% and 39% for predicting no change", "least_change_taken_as_resolved": "26%"}, "mean bond length": {"bar": "missed, with an error in a change of 2.7% among films, against a bar of 2% and 22% for predicting no change", "least_change_taken_as_resolved": "4%"}, "mean coordination number": {"bar": "missed, with an error in a change of 13% (15% among films), against a bar of 10% and 69% for predicting no change", "least_change_taken_as_resolved": "17%"}}}, "atoms_in_the_cell": {"Ge": 4, "O": 68, "Pb": 10, "Ta": 20}, "density_g_per_cm3": 7.433, "youngs_modulus_gpa": 70.011, "mean_coordination": 5.647, "mean_bond_length_angstrom": 2.123, "formation_energy_ev_per_atom": -2.578, "bulk_modulus_gpa": 56.183, "shear_modulus_gpa": 27.087, "failures": [], "structure_from_the_learned_potential": {"cubic_cell_side_angstrom": 11.755, "positions_angstrom": {"Ge": [[1.12, 5.597, 4.797], [7.715, 9.754, 0.644], [10.37, 2.767, 11.016], [1.905, 11.518, 3.156]], "O": [[3.556, 8.13, 3.458], [1.59, 11.687, 1.454], [1.27, 1.981, 7.577], [2.299, 4.142, 8.822], [1.388, 0.351, 10.363], [4.474, 8.769, 8.74], [5.1, 10.859, 10.176], [10.34, 8.025, 9.356], [4.645, 1.246, 6.837], [9.185, 5.105, 6.055], [8.854, 2.02, 10.496], [6.458, 2.71, 11.547], [6.033, 10.346, 3.134], [8.076, 11.456, 0.999], [4.184, 3.921, 11.726], [11.435, 5.247, 7.842], [8.333, 8.857, 1.989], [3.431, 10.604, 3.535], [6.688, 5.545, 11.618], [0.379, 9.745, 11.58], [5.724, 10.668, 7.41], [8.295, 3.232, 8.203], [1.649, 9.9, 6.467], [2.072, 5.568, 6.335], [1.299, 7.617, 4.911], [7.04, 2.561, 5.187], [6.387, 1.168, 9.059], [10.44, 1.064, 3.743], [8.548, 10.534, 4.112], [11.196, 6.027, 4.277], [7.905, 6.262, 9.257], [9.385, 3.738, 3.668], [1.747, 3.129, 11.063], [1.742, 1.279, 3.934], [11.386, 2.613, 9.586], [4.081, 5.959, 10.053], [10.446, 10.77, 1.82], [6.011, 7.896, 2.936], [8.662, 7.513, 4.323], [4.685, 5.567, 2.092], [9.462, 6.032, 2.162], [6.093, 4.2, 9.271], [0.699, 3.839, 4.941], [1.264, 7.846, 1.857], [7.664, 4.178, 1.617], [3.681, 10.354, 0.731], [3.799, 8.716, 6.32], [5.759, 6.8, 7.799], [1.63, 7.696, 8.166], [10.793, 1.779, 0.614], [2.319, 5.649, 3.483], [4.006, 7.933, 0.902], [3.538, 1.668, 9.383], [1.29, 6.022, 10.111], [7.272, 5.13, 4.082], [9.93, 4.453, 11.43], [6.501, 8.729, 5.505], [5.965, 9.578, 0.658], [3.052, 11.059, 8.302], [0.991, 10.141, 3.845], [2.717, 9.361, 10.324], [5.704, 3.041, 2.563], [7.637, 8.798, 8.156], [8.387, 9.635, 10.81], [2.141, 5.56, 0.68], [6.097, 7.919, 10.42], [7.871, 1.452, 2.74], [8.888, 7.185, 11.513]], "Pb": [[5.148, 6.193, 4.237], [2.501, 2.628, 5.777], [11.603, 7.397, 11.22], [11.75, 2.736, 2.907], [6.055, 0.93, 1.147], [7.086, 4.457, 6.772], [6.119, 0.345, 5.442], [10.5, 3.271, 7.186], [11.144, 8.654, 2.926], [10.299, 11.438, 11.351]], "Ta": [[5.978, 8.758, 7.322], [9.327, 5.632, 4.281], [2.739, 9.211, 7.947], [4.636, 0.372, 8.495], [5.656, 4.3, 1.039], [2.34, 9.082, 4.91], [7.46, 8.864, 3.771], [9.245, 0.025, 2.866], [8.661, 5.509, 0.603], [5.932, 6.103, 9.592], [4.656, 9.202, 10.819], [1.366, 5.751, 8.132], [4.629, 9.379, 2.293], [7.218, 2.653, 9.713], [1.901, 10.738, 11.547], [2.683, 4.752, 10.795], [2.753, 6.778, 1.947], [7.509, 3.229, 3.491], [8.571, 7.979, 9.697], [1.64, 2.099, 9.4]]}}, "structure_relaxed_by_dft": {"cubic_cell_side_angstrom": 11.646, "positions_angstrom": {"Ge": [[1.124, 5.576, 4.788], [7.668, 9.653, 0.588], [10.316, 2.754, 10.93], [1.889, 11.458, 3.157]], "O": [[3.507, 8.067, 3.429], [1.529, 11.602, 1.46], [1.308, 1.933, 7.454], [2.291, 4.065, 8.751], [1.324, 0.325, 10.25], [4.411, 8.663, 8.699], [5.004, 10.778, 10.133], [10.293, 7.941, 9.219], [4.554, 1.238, 6.772], [9.131, 5.064, 6.01], [8.784, 2.011, 10.448], [6.374, 2.676, 11.43], [6.016, 10.309, 3.102], [7.999, 11.366, 0.936], [4.109, 3.807, 0.02], [11.314, 5.145, 7.733], [8.266, 8.75, 1.944], [3.423, 10.541, 3.547], [6.617, 5.496, 11.498], [0.325, 9.643, 11.474], [5.643, 10.566, 7.38], [8.249, 3.182, 8.127], [1.585, 9.812, 6.461], [2.133, 5.499, 6.307], [1.293, 7.529, 4.925], [7.014, 2.535, 5.181], [6.38, 1.098, 8.945], [10.439, 1.061, 3.62], [8.539, 10.455, 4.048], [11.112, 6.0, 4.189], [7.84, 6.16, 9.122], [9.331, 3.704, 3.624], [1.66, 3.051, 10.993], [1.785, 1.348, 3.908], [11.276, 2.564, 9.458], [4.022, 5.91, 10.007], [10.332, 10.623, 1.706], [5.953, 7.848, 2.896], [8.595, 7.476, 4.332], [4.636, 5.545, 2.068], [9.356, 6.025, 2.148], [6.015, 4.137, 9.164], [0.651, 3.824, 4.965], [1.246, 7.785, 1.822], [7.607, 4.118, 1.582], [3.614, 10.254, 0.768], [3.755, 8.66, 6.303], [5.668, 6.723, 7.708], [1.538, 7.62, 8.116], [10.702, 1.742, 0.638], [2.333, 5.578, 3.479], [3.973, 7.853, 0.853], [3.533, 1.683, 9.378], [1.244, 5.919, 10.038], [7.206, 5.1, 4.03], [9.908, 4.449, 11.324], [6.4, 8.671, 5.423], [5.91, 9.509, 0.645], [2.984, 10.985, 8.276], [0.974, 10.077, 3.838], [2.644, 9.235, 10.233], [5.638, 3.022, 2.581], [7.585, 8.696, 8.005], [8.318, 9.571, 10.629], [2.081, 5.464, 0.714], [6.09, 7.85, 10.319], [7.797, 1.431, 2.699], [8.784, 7.148, 11.374]], "Pb": [[5.078, 6.144, 4.256], [2.564, 2.704, 5.725], [11.484, 7.301, 11.156], [0.044, 2.789, 2.837], [5.939, 0.873, 1.111], [7.032, 4.45, 6.736], [6.081, 0.345, 5.409], [10.442, 3.172, 6.988], [10.999, 8.577, 2.892], [10.193, 11.327, 11.101]], "Ta": [[5.879, 8.667, 7.239], [9.25, 5.609, 4.237], [2.653, 9.141, 7.952], [4.587, 0.379, 8.454], [5.601, 4.245, 1.046], [2.31, 9.021, 4.903], [7.414, 8.823, 3.731], [9.201, 0.044, 2.764], [8.585, 5.473, 0.583], [5.865, 6.035, 9.514], [4.598, 9.072, 10.729], [1.336, 5.681, 8.067], [4.601, 9.32, 2.293], [7.168, 2.605, 9.614], [1.848, 10.63, 11.46], [2.635, 4.65, 10.725], [2.739, 6.708, 1.936], [7.46, 3.184, 3.471], [8.517, 7.895, 9.536], [1.615, 2.048, 9.29]]}}, "run_times": ["melt and quench on the learned potential PET-MAD-S 1.6 (with VASP's single points, to correct its pressure), 6 runs (101 to 104 atoms): 8,471 to 11,516 s each on 4 vCPUs (AMD EPYC).", "r²SCAN+rVV10 relaxation in VASP, 6 runs (101 to 104 atoms): 1,414 to 4,943 s each on 16 vCPUs (AMD EPYC, Intel Xeon).", "r²SCAN response to a field in VASP, 4 runs (101 to 104 atoms): 1,545 to 4,939 s each on 16 vCPUs (AMD EPYC, Intel Xeon).", "r²SCAN response to a field in VASP (again, by damped steps, as the Born charges had missed their sum rule), 4 runs (101 to 104 atoms): 2,943 to 10,040 s each on 16 vCPUs (AMD EPYC, Intel Xeon).", "r²SCAN+rVV10 force constants in VASP, 4 runs (101 to 104 atoms): 984 to 2,334 s each on 16 vCPUs (AMD EPYC, Intel Xeon).", "r²SCAN+rVV10 elastic constants in VASP, 6 runs (101 to 104 atoms): 1,687 to 3,478 s each on 16 vCPUs (AMD EPYC, Intel Xeon).", "HSE06 levels in VASP, 4 runs (101 to 104 atoms): 395 to 584 s each on 16 vCPUs (AMD EPYC).", "r²SCAN optical spectrum in VASP, 4 runs (101 to 104 atoms): 680 to 1,572 s each on 16 vCPUs (AMD EPYC, Intel Xeon)."]}